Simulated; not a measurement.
{"formula": "CaMg2", "space_group": "P6_3/mmc", "property": "relaxed structure and ground state", "method": {"name": "r²SCAN+rVV10", "program": "dft", "in_general": "The crystal is relaxed with density functional theory in a plane-wave PAW code, using r²SCAN+rVV10, with spin. That is r²SCAN, a meta-GGA functional, with the nonlocal rVV10 term for dispersion forces. DFT starts from a learned potential's guess (PET-MAD or PET-OMat) where that lies near the starting structure, and from the starting structure too where the guess goes far. A few collinear magnetic orders are tried wherever a moment survives, and the relaxation keeps the starting symmetry unless such an order lowers it. All this is at 0 K, for perfectly ordered crystals, without zero-point energy, spin–orbit coupling or a Hubbard U."}, "structure": {"cell": {"a": 6.218, "c": 10.06}, "sites": [["Ca", "4f", "1/3", "2/3", 0.0619], ["Mg", "2a", 0, 0, 0], ["Mg", "6h", 0.8315, 0.663, 0.25]], "relaxed_in": "r²SCAN+rVV10", "starting_structure": "a measured one from the Crystallography Open Database", "before_relaxation": {"space_group": "P6_3/mmc", "cell": {"a": 6.261, "c": 10.157}, "sites": [["Ca", "4f", "1/3", "2/3", 0.0619], ["Mg", "2a", 0, 0, 0], ["Mg", "6h", 0.8313, 0.6626, 0.25]]}}, "values": {"volume_Å3_per_atom": 28.07, "density_g_per_cm3": 1.75, "formation_energy_eV_per_atom": -0.133, "cohesive_energy_eV_per_atom": 2.08, "band_gap_eV": 0.0, "magnetic_order": "none"}, "measured": ["Measured at an unlisted temperature: a = 6.261 Å and c = 10.157 Å (Amerioun et al., Inorganic Chemistry, 2003; COD 4313238). The relaxed volume is 2.3% smaller. In the measured cell, the relaxed fractional coordinates put every atom within 0.01 Å of its measured place."], "notes_on_the_results": {"notes": ["Relaxed CaMg₂: space group P6_3/mmc, 12 atoms in the primitive cell, 28.07 Å³ per atom, 1.75 g/cm³", "Neighbours: Ca has 12 Mg (3 at 3.60 and 9 at 3.64 Å) and 4 Ca (1 at 3.79 and 3 at 3.80 Å). Mg1 has 6 Mg at 3.10 Å and 6 Ca at 3.64 Å [icosahedron]. Mg2 has 6 Mg (2 at 3.07, 2 at 3.10 and 2 at 3.14 Å) and 6 Ca (2 at 3.60 and 4 at 3.64 Å) [icosahedron].", "Formation energy: −0.133 eV per atom, from fcc Ca (space group Fm-3m) and hcp Mg (space group P6_3/mmc).", "Cohesive energy: 2.08 eV per atom, from free atoms. The elements' own are Ca 2.21, Mg 1.82.", "Magnetism: no moments. No lower state came from starting with parallel or opposed spins.", "Band gap (r²SCAN+rVV10): none, so it is a metal. The density of states at the Fermi level, averaged over about 0.1 eV, is 0.56 per eV per atom."]}, "run_times": {"this_calculation": ["r²SCAN+rVV10 single point, 7 runs (12 atoms): from 8 s (320 k-points) to 24 s (144 k-points, spin-polarised, light settings) on 4 vCPUs (AMD EPYC), summing to 1.8 min.", "r²SCAN+rVV10 single point, 3 runs (spin-polarised, light settings): from 8 s (12 atoms, 144 k-points) to 11 s (24 atoms, 72 k-points) on 16 vCPUs (AMD EPYC), summing to 29 s.", "r²SCAN+rVV10 relaxation, 2 runs (12 atoms): 7 s (144 k-points, 5 steps) and 7 s (320 k-points, 4 steps) on 16 vCPUs (AMD EPYC).", "r²SCAN+rVV10 single point with band energies (12 atoms, 196 k-points, bands at 88 k-points): 9 s on 16 vCPUs (AMD EPYC).", "Together these used 21 vCPU-minutes."]}}